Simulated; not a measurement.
{"formula": "Y2MoO6", "space_group": "C2/c", "property": "core-level binding energy in X-ray photoemission", "of": {"line": "O 1s"}, "method": {"name": "HSE06 without the valence electrons' spin–orbit coupling, with a core electron taken out of one atom in a supercell of 72 atoms, and the valence electrons relaxed (ΔSCF)", "program": "dft", "known_error": "In our tests without moments, this calculation in HSE06 missed 25 measured lines of B to Ti by 0.45 eV on average, mostly on the low side."}, "notes": ["The hole leaves the supercell charged. The DFT code adds 0.49 eV for its periodic images, with the electrons' permittivity of 4.2 to 4.5 that it gives in r²SCAN.", "Counted from the valence band's top, an energy tells as much of that top as of the atom's charge, and a spectrum that is counted from the Fermi level would lie higher.", "The sites of O are numbered as the structure lists them, and a value without a site is the mean over its atoms.", "The energies are the calculation's own, with no measured line to set their scale. In the supercell, the DFT code's search for a lower state of the electrons was off. Satellites, vibrations and surfaces are left out.", "The remaining notes are on the crystal's structure and ground state.", "The gap in r²SCAN is typically 20 to 30% too narrow, by our tests."], "structure": {"cell": {"a": 16.382, "b": 11.033, "c": 5.353, "beta": 108.42}, "sites": [["Y", "4e", 0, 0.1076, 0.25], ["Y", "4e", 0, 0.6359, 0.25], ["Y", "8f", 0.1679, 0.1162, 0.8788], ["Mo", "8f", 0.1544, 0.3594, 0.4398], ["O", "8f", 0.0722, 0.2356, 0.5835], ["O", "8f", 0.08, 0.4683, 0.4872], ["O", "8f", 0.0917, 0.0187, 0.0784], ["O", "8f", 0.1061, 0.2799, 0.1339], ["O", "8f", 0.2279, 0.2963, 0.7411], ["O", "8f", 0.2354, 0.448, 0.3642]], "relaxed_in": "r²SCAN", "starting_structure": "a measured one from the Crystallography Open Database"}, "values": {"binding_energy_from_the_valence_band_top_eV": 527.12, "binding_energy_from_the_valence_band_top_by_site_eV": {"O1": 526.42, "O2": 527.87, "O3": 525.99, "O4": 527.62, "O5": 527.34, "O6": 527.49}, "counted_from": "the valence band's top"}, "ground_state": {"method": "r²SCAN", "program": "dft", "energy_above_hull_meV_per_atom": 0, "magnetic_order": "none"}, "notes_on_the_results": {"notes": ["The same calculation in plain r²SCAN gives a mean of 528.49 eV. Part of that difference is the core's own, and alike in all of the element's crystals."]}, "run_times": {"this_property": ["HSE06 single point (36 atoms, 12 k-points): 31 s on 16 vCPUs (AMD EPYC).", "r²SCAN DFPT permittivity and Born charges with their ground state (36 atoms, 45 k-points, 45-point k-mesh for the density and further k-points of its own for the field's response): 26 s on 16 vCPUs (AMD EPYC).", "pydefect, image-charge correction: 1 s on 4 vCPUs (AMD EPYC).", "HSE06 ΔSCF core-level binding energy from a ground state and a spin-polarised core-hole run, 6 runs (72 atoms, 6 k-points): 10 to 16 min each on 32 vCPUs (AMD EPYC), summing to 85 min.", "r²SCAN single point (36 atoms, 12 k-points): 10 s on 4 vCPUs (AMD EPYC).", "r²SCAN ΔSCF core-level binding energy from a ground state and a spin-polarised core-hole run, 6 runs (72 atoms, 6 k-points): 56 to 77 s each on 16 vCPUs (AMD EPYC), summing to 6.6 min.", "Together these used 47 vCPU-hours."]}}